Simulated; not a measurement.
{"formula": "Zr3Ta3FeGa2", "space_group": "P-62m", "property": "Bader charges", "method": {"name": "r²SCAN, with Bader's analysis of the density", "program": "our DFT code", "known_error": "In our tests on over 100 crystals, our DFT code's and VASP's mean charges of an element differed by 0.01 e in the median, and by about 0.3 e at most, in perchlorates, where our DFT code's match a calculation with all the electrons."}, "notes": ["A Bader charge is not an oxidation state: in a salt it's usually smaller, and in an alloy it also counts how the atoms share the space.", "Our own script averages the atoms' charges, and gives any maximum of the density on a bond between two like atoms of a non-metal or metalloid to those atoms.", "Electrons between the atoms, as in an electride, count as an atom's unless the density has a maximum there.", "The values leave out spin–orbit coupling.", "The remaining notes are on the crystal's structure and ground state.", "r²SCAN puts the magnetic metals Cr, Fe and Co too low in energy beside many of their compounds, so one that has been made can seem unstable, most of all where that element is among its competing phases."], "structure": {"cell": {"a": 7.544, "c": 3.311}, "sites": [["Zr", "3f", 0.405, 0, 0], ["Ta", "3g", 0.7563, 0, 0.5], ["Fe", "1a", 0, 0, 0], ["Ga", "2d", "1/3", "2/3", 0.5]], "relaxed_in": "r²SCAN", "starting_structure": "a calculated one from the Open Quantum Materials Database"}, "values": {"mean_charges_e": {"Zr": 1.28, "Ta": 0.24, "Fe": -1.67, "Ga": -1.43}, "mean_basin_volumes_Å3": {"Zr": 15.2, "Ta": 19.5, "Fe": 16.8, "Ga": 21.2}}, "ground_state": {"method": "r²SCAN", "program": "our DFT code", "energy_above_hull_meV_per_atom": 70, "magnetic_order": "none"}, "run_times": {"this_property": ["Our DFT code, r²SCAN single point with Bader charges (9 atoms, 735 k-points): 64 s on 4 vCPUs (Intel Xeon)."]}}